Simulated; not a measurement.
{"formula": "CuMn3Cr2(PO4)6", "space_group": "P1", "property": "altermagnetism and spin splitting", "method": {"name": "r²SCAN+U (U = 3 eV on Cu, 1.7 eV on Mn and 1 eV on Cr)", "program": "dft", "known_error": "Its classing of a given order agreed with a second analysis for all 137 antiferromagnets in our tests, so it is as sure as the calculated order and structure."}, "notes": ["The remaining notes are on the crystal's structure and ground state.", "In our tests on ten oxides and oxychlorides of divalent Cu, the gap in r²SCAN with a U missed measured ones by 0.4 eV on average, and was from 1.0 too narrow to 0.4 too wide.", "r²SCAN+U can choose the wrong magnetic order, or give one to a crystal that really has none.", "Where Cu is beyond divalent, the gap and the moments can be false: r²SCAN with a U gave both to LaCuO₃, whose films are paramagnetic metals (Wang et al., arXiv:2504.07369, 2025).", "With a U, an order of the d orbitals can distort a crystal far more than it really does."], "caution": "The crystal's structure or ground state is in some doubt; see the notes after the results.", "structure": {"cell": {"a": 8.171, "b": 8.242, "c": 8.326, "alpha": 61.84, "beta": 62.66, "gamma": 61.97}, "sites": [["Cu", "1a", 0, 0, 0], ["Mn", "1a", 0.2108, 0.2034, 0.2148], ["Mn", "1a", 0.5049, 0.4914, 0.495], ["Mn", "1a", 0.7204, 0.6969, 0.714], ["Cr", "1a", 0.3622, 0.3443, 0.3552], ["Cr", "1a", 0.8605, 0.8468, 0.8569], ["P", "1a", 0.1133, 0.394, 0.7983], ["P", "1a", 0.3195, 0.8851, 0.608], ["P", "1a", 0.4037, 0.8075, 0.1084], ["P", "1a", 0.6115, 0.3015, 0.9014], ["P", "1a", 0.8071, 0.0919, 0.408], ["P", "1a", 0.9062, 0.5955, 0.3028], ["O", "1a", 0.0521, 0.2425, 0.8127], ["O", "1a", 0.1118, 0.4286, 0.2924], ["O", "1a", 0.1134, 0.8946, 0.7435], ["O", "1a", 0.1873, 0.3522, 0.9519], ["O", "1a", 0.2459, 0.8396, 0.0424], ["O", "1a", 0.271, 0.425, 0.5913], ["O", "1a", 0.3175, 0.0898, 0.4569], ["O", "1a", 0.3577, 0.9625, 0.1858], ["O", "1a", 0.3812, 0.7331, 0.5162], ["O", "1a", 0.4244, 0.5961, 0.2668], ["O", "1a", 0.4537, 0.2866, 0.1026], ["O", "1a", 0.4676, 0.8278, 0.7019], ["O", "1a", 0.5405, 0.3546, 0.7361], ["O", "1a", 0.6003, 0.2604, 0.4281], ["O", "1a", 0.61, 0.7907, 0.9648], ["O", "1a", 0.6863, 0.4528, 0.8709], ["O", "1a", 0.7472, 0.5164, 0.3506], ["O", "1a", 0.7662, 0.0964, 0.9134], ["O", "1a", 0.7848, 0.9405, 0.6152], ["O", "1a", 0.8229, 0.0307, 0.2589], ["O", "1a", 0.8755, 0.6638, 0.4542], ["O", "1a", 0.9224, 0.7415, 0.099], ["O", "1a", 0.9522, 0.601, 0.7867], ["O", "1a", 0.9678, 0.1582, 0.371]], "relaxed_in": "r²SCAN+U (U = 3 eV on Cu, 1.7 eV on Mn and 1 eV on Cr)", "starting_structure": "a calculated one from the Alexandria database"}, "values": {"is_altermagnet": false, "largest_spin_moment_within_a_sphere_μB": 3.26}, "ground_state": {"method": "r²SCAN+U", "program": "dft", "energy_above_hull_meV_per_atom": 98, "magnetic_order": "antiferromagnetic"}, "notes_on_the_results": {"notes": ["In the calculated order, spins are opposed in all of the Cr1–Mn2 pairs at 2.84 Å and in all of the Cr1–Mn1 pairs at 2.86 Å. An element's sites are numbered as they come in the structure. The real crystal's pattern can be another.", "It isn't an altermagnet, since a translation takes one spin's atoms to the other's, which makes the two spins' bands the same at every k-point. None of the orders that were searched is one.", "The remaining notes are on the crystal's structure and ground state.", "The crystal's relaxation began in space group R3 with 36 atoms in the primitive cell, and didn't keep that symmetry."]}}